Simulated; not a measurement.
{"material": "4 layers of MoS₂, stacked as AbA BcB CbC AcA", "series": ["4 layers of MoS₂: the stacking changes"], "method": "Plane-wave PAW DFT in VASP, with static nuclei and a dipole correction, for a free-standing stack. It's relaxed in r²SCAN+rVV10 at 380 eV and 12×12 k-points, and again in each of rev-vdW-DF2, optB86b-vdW and LDA, on that method's own lattice. The lattice is the lone layer's. HSE06-D3(BJ) gives single points on the r²SCAN+rVV10 structures, at 350 eV and 6×6 k-points. Levels are generalised Kohn–Sham ones, on the mesh and the lines of symmetry, or for HSE06 on its mesh and at the main method's edges and valleys. Spin–orbit coupling is left out unless it's named, and starts with spin were tried in r²SCAN+rVV10. Each layer's type of structure is assumed, and it may never have been made in that form. The stacking is chosen, and keeps its threefold symmetry. It needn't be the lowest. The FFT grids are set by hand, so that compared runs share them, and VASP warns wherever one is under its accurate size.", "definitions": "A stacking's letters are its planes' sites from the bottom, with capitals for the anions and a space between layers. Two layers are parallel if the sites run the same way from the first plane of each to its second. The binding energy is against the layers alone on the same lattice, per area of one interface, and a spacing is between the facing planes of atoms. The potential's step is the electrostatic potential in the vacuum above less that below, and so is positive where the dipole points up. An electron's vacuum level is that much higher below than above. The polarisation is the dipole per area, which is ε₀ times the step. The moved electrons are those that cross the middle of a gap as the layers are put together.", "known_errors": ["Against measurements, r²SCAN+rVV10's mean absolute error, as a share of their mean, is 16% for the steps of BN's and four dichalcogenides' parallel stacks of 2 to 6 layers (chiefly Wang et al., arXiv:2108.07659, and Cao et al., arXiv:2407.20303; 14 values, mostly too low; 18% in changes between like cases, with 13 of 16 the right way; mark met); 0.3% for hexagonal layers' lattice constants, against their bulk crystals' (11 values, mostly too high; 2.2% in changes between like cases, with 53 of 53 the right way; mark met); 1.6% for the distances between layers' middles, against their bulk crystals' (13 values, mostly too high; 3.4% in changes between like cases, with 67 of 67 the right way; mark met). The marks are our own, and were set beforehand.", "r²SCAN+rVV10's steps are 10% off measured ones in bilayers and 20% in thicker stacks, for BN and dichalcogenides. It puts MoS₂'s above those of WS₂, MoSe₂ and WSe₂, where the one study of all four puts it lowest.", "The LDA has no long-range dispersion. Its binding energies in an early sample of bilayers differ from r²SCAN+rVV10's by 34% (144 cases, mostly below, and 50% at worst).", "Band edges and gaps weren't checked against measurements. These methods' gaps, HSE06's included, are usually under a free layer's quasiparticle gap."], "layers": [{"layer": "MoS₂", "structure": "trigonal prismatic (H)", "r²SCAN+rVV10": {"own_lattice_constant_A": 3.171, "strain_percent": 0.0, "size_of_its_own_step_V": 0.0}}], "each_layer_against_the_one_below": ["parallel", "antiparallel", "parallel"], "lattice_constant_A": {"r²SCAN+rVV10": 3.171, "rev-vdW-DF2": 3.163, "optB86b-vdW": 3.161, "LDA": 3.12}, "binding_energy_meV_per_A2": {"r²SCAN+rVV10": 22.13, "LDA": 12.73}, "spacings_from_the_bottom_A": {"r²SCAN+rVV10": [3.099, 3.11, 3.099], "rev-vdW-DF2": [3.018, 3.039, 3.018], "optB86b-vdW": [3.037, 3.057, 3.037], "LDA": [2.893, 2.929, 2.893]}, "potential's_step_mV": {"r²SCAN+rVV10": 0.0, "rev-vdW-DF2": 0.0, "optB86b-vdW": 0.0, "LDA": 0.0, "HSE06-D3(BJ)": 0.0}, "methods_agree_on_its_sign": "too small to tell", "polarisation_pC_per_m": {"r²SCAN+rVV10": 0.0, "rev-vdW-DF2": 0.0, "optB86b-vdW": 0.0, "LDA": 0.0, "HSE06-D3(BJ)": 0.0}, "rise_of_the_mean_potential_at_the_atoms_from_each_layer_to_the_next_mV": {"r²SCAN+rVV10": [-47.4, 0.0, 47.4], "rev-vdW-DF2": [-53.0, 0.0, 53.0], "rev-vdW-DF2 with spin–orbit coupling": [-53.0, 0.0, 53.0], "optB86b-vdW": [-50.3, 0.0, 50.3], "LDA": [-68.8, 0.0, 68.8], "HSE06": [-43.7, 0.0, 43.7]}, "electrons_moved_up_across_each_gap_1e12_per_cm2": {"r²SCAN+rVV10": [1.69, 0.0, -1.69]}, "gap_eV": {"r²SCAN+rVV10": 1.119, "rev-vdW-DF2": 0.987, "rev-vdW-DF2 with spin–orbit coupling": 0.979, "optB86b-vdW": 1.02, "LDA": 0.861, "HSE06": 1.532}, "valence_and_conduction_edges_against_the_vacuum_above_eV": {"r²SCAN+rVV10": [-5.502, -4.383], "rev-vdW-DF2": [-5.506, -4.519], "rev-vdW-DF2 with spin–orbit coupling": [-5.503, -4.524], "optB86b-vdW": [-5.482, -4.462], "LDA": [-5.385, -4.524], "HSE06": [-5.744, -4.212]}, "their_places": {"r²SCAN+rVV10": ["Γ, with 9%, 41%, 41% and 9% on the layers from the bottom", "K, with 50%, 0%, 0% and 50% on the layers from the bottom"], "rev-vdW-DF2 with spin–orbit coupling": ["Γ, with 9%, 41%, 41% and 9% on the layers from the bottom", "0.53 of the way from Γ to K, with 18%, 32%, 32% and 18% on the layers from the bottom"], "HSE06": ["Γ, with 10%, 40%, 40% and 10% on the layers from the bottom", "K, with 50%, 0%, 0% and 50% on the layers from the bottom"]}, "r²SCAN+rVV10_structure": {"cell_A": [[2.7463, -1.5856, 0.0], [2.7463, 1.5856, 0.0], [0.0, 0.0, 37.0]], "fractional_positions": {"S": "0.0000 0.0000 0.2057; 0.0000 0.0000 0.2900; 0.3333 0.3333 0.3737; 0.3333 0.3333 0.4580; 0.6667 0.6667 0.5420; 0.6667 0.6667 0.6263; 0.0000 0.0000 0.7100; 0.0000 0.0000 0.7943", "Mo": "0.3333 0.3333 0.2478; 0.6667 0.6667 0.4158; 0.3333 0.3333 0.5842; 0.6667 0.6667 0.7522"}}, "run_times": ["r²SCAN+rVV10 relaxation in VASP, 3 runs (3 atoms): 91 to 117 s each on 8 vCPUs (AMD EPYC).", "r²SCAN+rVV10 relaxation in VASP (12 atoms): 357 s on 16 vCPUs (AMD EPYC).", "r²SCAN+rVV10 single point and bands in VASP (12 atoms): 200 s on 32 vCPUs (Intel Xeon).", "rev-vdW-DF2 relaxation in VASP, 3 runs (3 to 12 atoms): 54 to 469 s each on 8 vCPUs (AMD EPYC).", "rev-vdW-DF2 single point and bands in VASP (12 atoms): 215 s on 16 vCPUs (AMD EPYC).", "rev-vdW-DF2 single point and bands with spin–orbit coupling in VASP (12 atoms): 458 s on 32 vCPUs (Intel Xeon).", "optB86b-vdW relaxation in VASP, 3 runs (3 to 12 atoms): 58 to 865 s each on 8 vCPUs (AMD EPYC, Intel Xeon).", "optB86b-vdW single point and bands in VASP (12 atoms): 163 s on 16 vCPUs (AMD EPYC).", "LDA relaxation in VASP, 3 runs (3 to 12 atoms): 29 to 994 s each on 8 vCPUs (AMD EPYC, Intel Xeon).", "LDA single point and bands in VASP (12 atoms): 148 s on 16 vCPUs (AMD EPYC).", "r²SCAN+rVV10 single points with spin in VASP (12 atoms): 870 s on 16 vCPUs (AMD EPYC).", "r²SCAN+rVV10 single points of the layers, together and alone, in VASP (12 atoms): 266 s on 16 vCPUs (Intel Xeon).", "HSE06-D3(BJ) single point in VASP (12 atoms): 1,373 s on 32 vCPUs (AMD EPYC)."]}